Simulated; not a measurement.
{"formula": "Cu3Au", "space_group": "Pm-3m", "property": "the elastic constants, and the bulk, shear and Young's moduli", "method": {"name": "small strains, starting from the crystal as relaxed in MS2", "program": "VASP 6.6.1", "run_in": "MS2", "as_run": ["VASP strained the relaxed crystal, in MS2."], "in_general": "The cell is strained slightly along each independent direction, its atoms are relaxed, and the elastic constants are read from the stresses, in the ground state's own method and magnetic order. The moduli are Hill's means for a dense polycrystal at 0 K. They say how a perfect crystal gives at first, and nothing of when it yields or breaks. Our DFT code, VASP or ABINIT gives the forces and stresses, and our own scripts fit the constants to them. Outside our DFT code they also relax the atoms, and they correct VASP's stress for its cutoff."}, "notes": ["VASP strained the relaxed crystal, in MS2."], "values": {"bulk_modulus_in_GPa": 170, "shear_modulus_in_GPa": 58, "Young's_modulus_in_GPa": 157}, "structure": {"cell": {"a": 3.71}, "sites": [["Cu", "3c", 0, 0.5, 0.5], ["Au", "1a", 0, 0, 0]], "relaxed_in": "MS2", "starting_structure": "a measured one from the Crystallography Open Database"}, "notes_on_the_results": {"notes": ["Elastic constants in GPa (atoms relaxed under strains of about 2%): C₁₁ = 215, C₁₂ = 148, C₄₄ = 84.3.", "A polycrystal, by Hill's mean: bulk modulus 170 GPa, shear modulus 58.4 GPa, Young's modulus 157 GPa, Poisson's ratio 0.35."]}, "run_times": {"this_calculation": ["The learned potential PET-OMat, finite-difference Hessian to precondition DFT's relaxation, 2 runs (4 atoms): 1 s each on 4 vCPUs (Intel Xeon).", "VASP, MS2 relaxation in a fixed cell for the elastic constants, 2 runs (4 atoms, 20×20×20 k-mesh, 1 step): 5.3 to 6.4 min each on 32 vCPUs.", "Together these used 6.3 vCPU-hours."]}}